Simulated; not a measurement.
{"formula": "Fe7C3", "space_group": "Pnma", "property": "relaxed structure and ground state", "method": {"name": "vdW-DF3-opt2", "program": "VASP 6.6.1", "in_general": "The crystal is relaxed with density functional theory in VASP, a plane-wave PAW code, using vdW-DF3-opt2, a nonlocal van der Waals functional, with spin. DFT starts from a learned potential's guess (PET-MAD or PET-OMat) where that lies near the starting structure, and from the starting structure too where the guess goes far. A few collinear magnetic orders are tried wherever a moment survives, and the relaxation keeps the starting symmetry unless such an order lowers it. All this is at 0 K, for perfectly ordered crystals, without zero-point energy, spin–orbit coupling or a Hubbard U. VASP gives the energies, forces and stresses, and our own optimiser moves the atoms and the cell, with the stress corrected for the finite cutoff.", "caveats": ["This functional's exchange is a GGA's, which makes a magnetic insulator's gap far too narrow, or closes it. In our test rev-vdW-DF2 gave NiCl₂ 1.0 eV, where HSE06 gave 4.2."]}, "notes": ["This functional's exchange is a GGA's, which makes a magnetic insulator's gap far too narrow, or closes it. In our test rev-vdW-DF2 gave NiCl₂ 1.0 eV, where HSE06 gave 4.2."], "values": {"volume_Å3_per_atom": 8.87, "density_g_per_cm3": 7.99, "formation_energy_eV_per_atom": -0.003, "band_gap_eV": 0.0, "magnetic_order": "ferromagnetic", "net_spin_moment_μB_per_formula_unit": 11.5, "largest_atomic_spin_moment_μB": 1.8}, "structure": {"cell": {"a": 4.484, "b": 6.801, "c": 11.636}, "sites": [["Fe", "4c", 0.0794, 0.25, 0.1276], ["Fe", "4c", 0.2737, 0.25, 0.9119], ["Fe", "4c", 0.2927, 0.25, 0.6989], ["Fe", "8d", 0.0612, 0.0638, 0.3082], ["Fe", "8d", 0.2491, 0.5661, 0.0155], ["C", "4c", 0.4691, 0.25, 0.0619], ["C", "8d", 0.0412, 0.0267, 0.8532]], "relaxed_in": "vdW-DF3-opt2", "starting_structure": "a calculated one from the Materials Project", "before_relaxation": {"space_group": "Pnma", "cell": {"a": 4.517, "b": 6.857, "c": 11.762}, "sites": [["Fe", "4c", 0.077, 0.25, 0.1279], ["Fe", "4c", 0.2754, 0.25, 0.9123], ["Fe", "4c", 0.3022, 0.25, 0.6994], ["Fe", "8d", 0.058, 0.0637, 0.309], ["Fe", "8d", 0.2476, 0.5663, 0.0162], ["C", "4c", 0.4674, 0.25, 0.0613], ["C", "8d", 0.0436, 0.0261, 0.8521]]}}, "notes_on_the_results": {"notes": ["Relaxed Fe₇C₃: space group Pnma, 40 atoms in the primitive cell, 8.87 Å³ per atom, 7.99 g/cm³", "Neighbours: Fe1 has 3 C (1 at 1.91 and 2 at 1.97 Å) and 11 Fe at 2.46 to 2.75 Å. Fe2 has 3 C (1 at 1.95 and 2 at 1.96 Å) and 12 Fe at 2.47 to 2.79 Å. Fe3 has 4 C (2 at 1.98 and 2 at 2.61 Å, the nearest two 100° apart) and 11 Fe at 2.48 to 2.66 Å. Fe4 has 3 C (1 at 1.96, 1 at 2.01 and 1 at 2.03 Å) and 11 Fe at 2.46 to 2.75 Å. Fe5 has 4 C at 1.99 to 2.43 Å and 11 Fe at 2.43 to 2.79 Å. C1 has 8 Fe (6 at 1.91 to 2.01 and 2 at 2.43 Å). C2 has 8 Fe (7 at 1.96 to 2.20 and 1 at 2.61 Å).", "Formation energy: −0.003 eV per atom, from ferromagnetic bcc Fe (space group Im-3m) and graphite (space group P6_3/mmc).", "Magnetism: undecided, since a search that included doubled cells couldn't be completed, and an order in one may lie lower. The results here are for the lowest order that was found without doubling the cell, which is ferromagnetic, with a net moment of 11.50 μB per formula unit (μ₀M = 1.511 T). The moments within atomic spheres, whose radii are about 0.4 of each atom's shortest bond and so grow with it, are Fe1 1.38, Fe2 1.53, Fe3 1.60, Fe4 1.58, Fe5 1.80, C1 −0.10, C2 −0.11 μB.", "This is the lowest state found from 37 collinear starts (two more did not converge). On the structure relaxed from parallel spins, rougher runs with fewer k-points give the states these energies in meV per Fe, by the share of pairs that are opposed: parallel, 0; none of Fe5–Fe5 at 2.44 Å, all of Fe1–Fe4 at 2.46 Å, none of Fe2–Fe5 at 2.47 Å and none of Fe1–Fe5 at 2.55 Å, +37; all of Fe5–Fe5 at 2.44 Å, none of Fe1–Fe4 at 2.46 Å, all of Fe2–Fe5 at 2.47 Å and all of Fe1–Fe5 at 2.55 Å, +48. With each relaxed and with the full k-points, the best other state lies 33 meV per Fe higher. The list leaves out further states, from +59 up.", "Band gap (vdW-DF3-opt2): none, so it is a metal. The density of states at the Fermi level, averaged over about 0.1 eV, is 0.78 per eV per atom. Its spin polarisation is 39%, in favour of the minority spin."]}, "run_times": {"this_calculation": ["The learned potential PET-OMat, first guess at the structure, which DFT may not use (40 atoms): 9 s on 4 vCPUs (AMD EPYC).", "VASP, vdW-DF3-opt2 single point, 41 runs (40 atoms): from 6.5 min (12 k-points, spin-polarised, light settings) to 5.5 h (72 k-points, spin-polarised, light settings) on 32 vCPUs, summing to 60 h.", "The learned potential PET-OMat, finite-difference Hessian to precondition DFT's relaxation, 4 runs (40 atoms): 10 to 15 s each on 4 vCPUs, summing to 47 s.", "VASP, vdW-DF3-opt2 relaxation, 4 runs (40 atoms, 60 k-points, spin-polarised, 5 steps): 76 min to 2.6 h each on 32 vCPUs, summing to 6.5 h.", "VASP, vdW-DF3-opt2 single point, unfinished, 2 runs (80 atoms, 40 k-points, spin-polarised, light settings): 10 h each on 32 vCPUs.", "VASP, vdW-DF3-opt2 single point with band energies (40 atoms, 140 k-points, bands at 90 k-points, spin-polarised): 2.1 h on 32 vCPUs (AMD EPYC).", "Together these used 2842 vCPU-hours."]}}